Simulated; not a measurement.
{"formula": "Sc3Ni8Rh", "space_group": "R3m", "property": "electric field gradients and quadrupole couplings", "method": {"name": "r²SCAN", "program": "our DFT code", "known_error": "In our tests on 74 crystals, none a known magnet or with a U, 83 quadrupole couplings lay typically 10% from the measured ones, but small ones can be far off, and in four salts with nearly degenerate d orbitals Fe's Mössbauer splittings were mostly 1.6 to 3 times too large."}, "notes": ["The gradients are for atoms at rest. Vzz is the tensor's principal value of largest size. A coupling is the size of eQVzz/h, for the isotope's tabulated quadrupole moment Q (Stone, IAEA, INDC(NDS)-0833, 2021). A site's number counts its element's sites in the structure's order.", "The gradient at Ni1, Ni2, Ni3 and Ni4 is less sure than the known error says. In our repeats of gradients over 0.3 × 10²¹ V/m² that passed our other checks, our DFT code's and VASP's sizes differed by over a quarter at 17 of 48 sites of Ni and 12 of 44 of Ir, against 4% of all others.", "The gradients are those of the magnetic state, whose order, uneven filling of the orbitals or slight distortion can give a site a gradient or an asymmetry that the structure's symmetry forbids. Where it makes a site's atoms differ, the largest is given. An NQR line leaves out the hyperfine field of that order, which would split it."], "caution": "Some of these results are doubtful; see the notes after them.", "structure": {"cell": {"a": 4.786, "c": 23.528}, "sites": [["Sc", "3a", 0, 0, 0], ["Sc", "3a", 0, 0, 0.1312], ["Sc", "3a", 0, 0, 0.5183], ["Ni", "3a", 0, 0, 0.3198], ["Ni", "3a", 0, 0, 0.8198], ["Ni", "9b", 0.1667, 0.8333, 0.403], ["Ni", "9b", 0.1687, 0.8313, 0.9031], ["Rh", "3a", 0, 0, 0.637]], "relaxed_in": "r²SCAN", "starting_structure": "a calculated one from the Alexandria database"}, "values": {"sites": {"Sc1": {"Vzz_1e21_V_per_m2": 1.68, "asymmetry": 0.0, "Vzz_axis": "along c", "isotope": "45Sc", "quadrupole_coupling_size_MHz": 8.95, "highest_NQR_line_MHz": 1.92}, "Sc2": {"Vzz_1e21_V_per_m2": -0.04}, "Sc3": {"Vzz_1e21_V_per_m2": -0.03}, "Ni1": {"Vzz_1e21_V_per_m2": 1.15, "asymmetry": 0.0, "isotope": "61Ni", "quadrupole_coupling_size_MHz": 4.49, "highest_NQR_line_MHz": 2.24}, "Ni2": {"Vzz_1e21_V_per_m2": -3.05, "asymmetry": 0.0, "isotope": "61Ni", "quadrupole_coupling_size_MHz": 11.9, "highest_NQR_line_MHz": 5.97}, "Ni3": {"Vzz_1e21_V_per_m2": -2.87, "asymmetry": 1.0, "isotope": "61Ni", "quadrupole_coupling_size_MHz": 11.2, "highest_NQR_line_MHz": 6.49}, "Ni4": {"Vzz_1e21_V_per_m2": -1.64, "asymmetry": 0.99, "isotope": "61Ni", "quadrupole_coupling_size_MHz": 6.44, "highest_NQR_line_MHz": 3.71}, "Rh": {"Vzz_1e21_V_per_m2": 0.41, "asymmetry": 0.0}}}, "ground_state": {"method": "r²SCAN", "program": "our DFT code", "energy_above_hull_meV_per_atom": 34, "magnetic_order": "ferromagnetic"}, "notes_on_the_results": {"notes": ["At Ni1, Ni2, Ni3, Ni4 and Rh, a coarser mesh of k-points may change the gradient by up to a quarter, or by 0.04 × 10²¹ V/m² where it is small.", "At Sc2 the asymmetry comes out as 0.00, with Vzz along c (towards a neighbouring Sc), and 45Sc's coupling and highest NQR line as 0.193 and 0.041 MHz. Only Vzz is given as a value, and it shows only that the gradient is near zero, since in a metal so small a one may be mostly the k-mesh's noise.", "At Sc3 the asymmetry comes out as 0.00, with Vzz along c (towards a neighbouring Rh), and 45Sc's coupling and highest NQR line as 0.14 and 0.03 MHz. Only Vzz is given as a value, and it shows only that the gradient is near zero, since in a metal so small a one may be mostly the k-mesh's noise.", "Where the asymmetry is near 1, Vzz's sign and axis say little.", "The remaining notes are on the crystal's structure and ground state.", "DFT often gives a metal weak moments that the real one lacks, so this one's may not be real.", "The ground state leaves out spin–orbit coupling, which is strong on Rh, and can change or remove the moments, and with them the order and any gap."]}, "run_times": {"this_property": ["Our DFT code, r²SCAN single point with electric field gradients, 2 runs (12 atoms, spin-polarised): 61 s (784 k-points) and 97 s (1,323 k-points) on 16 vCPUs (AMD EPYC)."]}}